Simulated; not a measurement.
{"formula": "MgTiN2", "space_group": "R-3m", "property": "band gap under pressure", "method": {"name": "r²SCAN, from cells of slightly less and more volume with the shape and atoms relaxed, at 0 K", "program": "dft", "known_error": "In our tests of r²SCAN on nine mostly stiff crystals without moments, the gap's dE/d ln V was on average 1.0 eV from the measured one and its dE/dP 7 meV per GPa, though a soft crystal's error per GPa can be many times that."}, "caution": "The crystal's structure or ground state is in some doubt; see the notes after the results.", "values": {"gap_slope_with_pressure_meV_per_GPa": -5.0, "gap_slope_with_log_volume_eV": 1.09, "least_direct_gap_slope_with_log_volume_eV": -1.43, "hydrostatic_bulk_modulus_GPa": 217}, "structure": {"cell": {"a": 3.01, "c": 14.938}, "sites": [["Mg", "3a", 0, 0, 0], ["Ti", "3b", 0, 0, 0.5], ["N", "6c", 0, 0, 0.2431]], "relaxed_in": "r²SCAN", "starting_structure": "a calculated one from the Materials Project"}, "ground_state": {"method": "r²SCAN", "program": "dft", "energy_above_hull_meV_per_atom": 0, "band_gap_eV": 0.64, "magnetic_order": "none"}, "notes_on_the_results": {"notes": ["With 2% less and more volume (steps of 0.02 in ln V), and the shape and atoms relaxed, the pressure changes by +4.52 and −4.16 GPa, which is a bulk modulus of 217 GPa. Each 1% of volume changes a by 0.31% and c by 0.37%.", "The r²SCAN gap changes by −23 meV when squeezed and by +21 meV when stretched, so dE/d ln V is 1.09 eV and dE/dP is −5.0 meV per GPa.", "The least direct gap changes by +29 meV when squeezed and by −28 meV when stretched, so its dE/d ln V is −1.43 eV and its dE/dP is 6.6 meV per GPa.", "The remaining notes are on the crystal's structure and ground state.", "Learned potentials relaxed some other structures of this formula and put them higher, and DFT didn't calculate them, so one may still be lower.", "At its size, the gap in r²SCAN is typically 20 to 40% too narrow, by our tests, and can be under half the real one."]}, "run_times": {"this_property": ["r²SCAN relaxation in a fixed cell, 5 runs (4 atoms, 864 k-points): from 3 s (1 step) to 10 s (3 steps) on 4 vCPUs, summing to 38 s.", "r²SCAN single point with band energies, 3 runs (4 atoms, bands at 68 k-points): from 2 s (784 k-points) to 2 s (500 k-points) on 4 vCPUs (AMD EPYC), summing to 6 s.", "Together these used 2.9 vCPU-minutes."]}}